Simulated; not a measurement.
{"formula": "Y4SbTe3", "space_group": "I4/mmm", "property": "Bader charges", "method": {"name": "r²SCAN+rVV10, with Bader's analysis of the density", "program": "our DFT code", "known_error": "In our tests on over 100 crystals, our DFT code's and VASP's mean charges of an element differed by 0.01 e in the median, and by about 0.3 e at most, in perchlorates, where our DFT code's match a calculation with all the electrons."}, "notes": ["A Bader charge is not an oxidation state: in a salt it's usually smaller, and in an alloy it also counts how the atoms share the space.", "Our own script averages the atoms' charges, and gives any maximum of the density on a bond between two like atoms of a non-metal or metalloid to those atoms.", "Electrons between the atoms, as in an electride, count as an atom's unless the density has a maximum there.", "The values leave out spin–orbit coupling."], "values": {"mean_charges_e": {"Y": 1.66, "Sb": -1.92, "Te": -1.57}, "mean_basin_volumes_Å3": {"Y": 17.2, "Sb": 42.1, "Te": 40.6}}, "structure": {"cell": {"a": 6.146, "c": 12.316}, "sites": [["Y", "4c", 0, 0.5, 0], ["Y", "4e", 0, 0, 0.2438], ["Sb", "2a", 0, 0, 0], ["Te", "2b", 0, 0, 0.5], ["Te", "4d", 0, 0.5, 0.25]], "relaxed_in": "r²SCAN+rVV10", "starting_structure": "a calculated one from the Alexandria database"}, "ground_state": {"method": "r²SCAN+rVV10", "program": "our DFT code", "energy_above_hull_meV_per_atom": 12, "magnetic_order": "none"}, "run_times": {"this_property": ["Our DFT code, r²SCAN+rVV10 single point with Bader charges (8 atoms, 392 k-points): 17 s on 4 vCPUs (AMD EPYC)."]}}